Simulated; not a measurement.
{"formula": "Y2PdPt", "space_group": "Pmn2_1", "property": "plasma frequency and Fermi velocity", "method": {"name": "r²SCAN", "program": "The DFT code and BoltzTraP2 26.3.1", "known_error": "In our tests on 28 metals, its plasma frequencies missed the measured ones by 13% in the median and were mostly too high, most of all in the magnets Fe and FeSn, at 1.7 and 2.6 times the measured."}, "notes": ["BoltzTraP2 interpolated the bands from 520 irreducible k-points. The sums over the Fermi surface are at 300 K, without spin–orbit coupling. The plasma frequency is Drude's, unscreened. All electrons are taken to have one mean free path λ, which isn't calculated. Correlations that make electrons heavier are left out."], "structure": {"cell": {"a": 4.538, "b": 7.035, "c": 5.544}, "sites": [["Y", "2a", 0, 0.0631, 0], ["Y", "2a", 0, 0.5694, 0.2161], ["Pd", "2a", 0, 0.7067, 0.7046], ["Pt", "2a", 0, 0.2102, 0.5101]], "relaxed_in": "r²SCAN", "starting_structure": "a calculated one from the Open Quantum Materials Database"}, "values": {"plasma_frequency_eV": 3.64, "rms_fermi_velocity_1e5_m_per_s": 4.27, "resistivity_times_mean_free_path_1e-16_ohm_m2": 16.7, "lowest_plasma_frequency_eV": 3.03, "highest_plasma_frequency_eV": 4.06, "resistivity_times_mean_free_path_along_best_axis_1e-16_ohm_m2": 13.7, "resistivity_times_mean_free_path_along_worst_axis_1e-16_ohm_m2": 23.9}, "ground_state": {"method": "r²SCAN", "program": "dft", "energy_above_hull_meV_per_atom": 0, "magnetic_order": "none"}, "notes_on_the_results": {"notes": ["The plasma frequency is 4.06 eV along a, 3.77 along b and 3.03 along c, with a root mean square of 3.64. On their own k-mesh, these sums have 0.62 states per eV and atom at the Fermi level.", "The resistivity times λ is 13.7 × 10⁻¹⁶ Ω m² along a, 15.6 along b and 23.9 along c, with a harmonic mean of 16.7."]}, "run_times": {"this_property": ["r²SCAN single point with band energies (8 atoms, 240 k-points, bands at 84 k-points): 31 s on 4 vCPUs (AMD EPYC).", "r²SCAN single point with band energies, 4 runs (8 atoms, 240 k-points): from 15 s (bands at 210 k-points) to 25 s (bands at 320 k-points) on 16 vCPUs (AMD EPYC), summing to 83 s.", "BoltzTraP2, band interpolation and Boltzmann transport, 3 runs (8 atoms, 4 bands): from 3 s (84 irreducible k-points) to 4 s (520 irreducible k-points) on 4 vCPUs (Intel Xeon), summing to 10 s.", "Together these used 25 vCPU-minutes."]}}